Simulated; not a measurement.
{"film": "Rh", "face": "Rh(100)", "precursor": "Rh(C2H4)2Cp", "co_reactants": ["NH3"], "abbreviations": {"CpH": "cyclopentadiene, C5H6", "Cp": "cyclopentadienyl, C5H5"}, "about": "A calculated cycle of thermal atomic layer deposition (ALD), in growth on one face of the film itself, so it says nothing of nucleation on another material. Its values are calculated, and use a measurement only where they say so. The precursor and the process may never have been tried, and volatility wasn't calculated. * marks an adsorbed species, (g) a gas and (s) a solid. Formulas show which atoms are joined, and no multiple bonds.", "caveat": "In rev-vdW-DF2's tests of this slab with Cl, CO and an adatom, a finer k-mesh than the energies' moved an energy of adsorption by up to 0.01 eV (0.6%), a wider cell (where the site was the same) by 0.007 eV (0.4%), and more held layers by 0.02 eV (1.1%), where the percentages are of those energies' mean size.", "series": ["Thermal ALD on Rh(100) with NH3, in which the metal's precursor changes", "Thermal ALD on Rh(100) from Rh(C2H4)2Cp, in which the co-reactant changes", "Thermal ALD from Rh(C2H4)2Cp and NH3, in which the film or its face changes"], "conditions": "Rh(C2H4)2Cp at 10 Pa for 2 s, then NH3 at 100 Pa for 10 s, each followed by 5 s in vacuum.", "method": {"slab": "The slab was cut from the crystal at rev-vdW-DF2's lattice (a = 3.811 Å), and is 7.6 Å thick, with its lowest 60% of atoms held. In rev-vdW-DF2 its surface energy is 14% above that of the lowest face that was tried, (111).", "dft": "Plane-wave PAW DFT in our DFT code. Each adsorbed fragment and each step was calculated alone on a slab about 11 to 14 Å wide. Learned potentials proposed poses and paths, and rev-vdW-DF2 gave the structures and the adsorbates' harmonic vibrations. r²SCAN+rVV10, optB88-vdW and RPBE are single points on those. optB88-vdW is close kin to rev-vdW-DF2, so their agreement shows little. RPBE has no dispersion, and can leave a molecule unbound on those structures, which acts as a false barrier to its landing, so its kinetics means little for bulky precursors.", "network": "The steps were listed by rule: the loss of each ligand, the scissions of small fragments, chosen transfers of H and of ligands, and the ways to volatile products. A step outside that list may be faster. A metal complex or silane that any of our cycles doses is taken only in the pose in which it lands, even where a step makes it on the face. Some have a form that is lower by 0.2 to about 2 eV, so such a step can be far too slow. A larger ligand breaks down only by the one or two routes that a rough search with the learned potential PET-MAD found easiest, and takes H in one order. That choice matters: for one Ru precursor, adding other cycles' carbon fragments cut the growth 7 to 600 times, and the precursor's own deposition thousands of times.", "rates": "Harmonic transition-state theory, on the adsorbates' own modes less a saddle's lowest, with those under 50 cm⁻¹ raised to that, and ideal gases with their full entropy. There's no tunnelling, and equivalent paths count once. Diffusion and a molecule's landing in its adsorbed state are assumed to have no barrier. An atom joins or leaves a solid, with no barrier, as a bare adatom. On a flat face a lone one usually lies well above the solid, so the last ligand may leave more easily at a real step or island. A metal atom can also do so with one of the face's O, as at a kink, and in a further run with one halogen. Either can give etching, which may or may not be real. Where DFT's layers of a compound film's own elements, or of Al or Zn, gather into islands, atoms also pass straight between those and the solids, which can speed etching as well as growth, though a step's values are a lone adatom's. Other atoms first have to leave theirs.", "simulation": "Our own mean-field rate equations, with 15 sites a nm² and nothing fitted to measurements, ran from the clean face for up to 100 cycles. Residues can go on building up for thousands, so even a growth that isn't marked as still changing may later fall, or stop. By-products never return, one with a metal, Si or B but no C or H leaves no faster than its vapour pressure in that functional allows (where it isn't also a reactant, and the calculated solids and 100 Pa of O2 can make it up; RPBE's is often many powers of ten above the others', and can give false etching), and the face keeps its structure. In a cycle, residues stay on top and block the face, and a solid that their chemical potentials favour is only noted. The precursor was also run by itself, on the steps that all its cycles on this face share, and once more with its metal's carbides, nitrides, oxides and phosphides free to grow and one atomic layer of the film within reach. Any carbon of its own can also become graphite, with no barrier, in a third such run, and in no other. In those three its own O, and its N except on a nitride, are crowded as its other fragments are. No other solid has a surface of its own, so the model can miss the growth of an oxide that ends a real window. The cycles ended sooner only where they repeated exactly, or were very slow to integrate. Any others are marked as still changing if their deposit varied by over 5% plus 0.005 atoms a nm² in the last 30, unless they swing. A swing's mean can depend on the time steps. Bare foreign adatoms that are under 1e-20 a site name no solid, unless the face also holds islands of them, or bare carbon chains.", "crowding": "A fragment's binding weakens as in DFT's layers of it, or of one with the same two or more atoms other than H, and steeply beyond the densest, which a small cell can make too sharp for a large ligand. Any other, and NH3, is raised by the layer's spreading pressure times its van der Waals footprint, and if it's volatile by at most its binding. Any attraction in DFT's layers is left out, unless single atoms gather into islands. A gas with a calculated vapour pressure counts as volatile above 1e-4 Pa, a sharp switch that can itself start or stop the growth. Only this cycle's own layers lend their curves, so another cycle on this face may crowd the same fragment differently. A molecule that may lie on top of the layer takes almost no room, so one that evaporates slowly can pile up past a layer. A metal complex's saddle is raised as its reactants are, and any other by the mean of its two sides. There are no hydrogen bonds between unlike species, so NH3 and H2O are hindered too much. In 5678 of our rev-vdW-DF2 calculations of a fragment or a saddle in a layer of another, made after this rule was chosen, the mean rise was 0.52 eV, and 0.80 eV by this rule, whose mean error was 0.50 eV (77% of the rises' mean size). 40% of those layers were of O, CO, Cl or F, and 75% on pure metals. A full layer can jam, since a step's products need their whole size in it, which can give a false lack of growth. Growth can be very sensitive to those sizes: making one residue 7% smaller cut one cycle's a hundredfold, and giving fragments that differ only in H their own sizes, in place of one, moved some onsets by over 200 K, in several functionals alike. The model also assumes that H crowds only H, that bare metal atoms crowd only each other, that a co-reactant's own O, N, halogen, Si, B, Al or Zn species crowd only each other (but for O beside a halide or oxide precursor), and that all the rest crowd each other. In DFT's layers those groups do crowd each other. The assumption stands in for a real layer's defects and for reactions on top of it, so the groups' amounts can add up to more than a real face holds. One further run has a single group. Where a layer was calculated in two cells, and its lone fragment binds more strongly in the wider one than in the narrower, that gain is left out, as is any smaller repulsion."}, "checks_against_measurements": ["This model missed our pass mark against published processes (70% of each outcome right, and temperatures within 50 K, better than guessing their median and 75% in order). So did an earlier version, whose cases guided its changes. It ran at its own doses, on flat faces, and is fitted to no case, but wasn't built blind to any. Growth counted, self-limited or not, at any temperature that the paper tried, unless one foreign solid stayed favoured. The figures are rev-vdW-DF2's. Its new cases are too few for a pass. Of 6 processes that grew the metal, it grew it in 3, but all of those are just old cases with one more dose. In 6 that grew an oxide or a nitride, it grew no metal, but nothing else either. For 7 precursors, its temperatures of decomposition were a mean 219 K from the published ones (42% of the absolute temperature; +162 K with its sign), or 120 K (23%; +40 K) if their carbon can become graphite, against 85 K for guessing their median. Many of the published ones are only upper bounds, and one is disputed. On the old cases, which are no test of the changes, it grew the metal in 19 of the 24 that did (RPBE in 4, and rev-vdW-DF2 in 2 if every adsorbate crowds every other), and wrongly in 3 of the 11 that didn't. It was off by 78 K (16%; +58 K) in 18 lowest reported temperatures of growth, against 47 K for guessing, and by 267 K (50%; +255 K) in 8 of decomposition, or 126 K (24%; +37 K) with graphite, against 86 K. Temperatures outside 50 to 650 °C count as those ends, and without graphite 9 of the 15 precursors didn't decompose below 650 °C. Most of the processes that grew the metal burn the ligands of Ru, Rh or Ir, and none confirms the model's growth from a chloride, or of a silicide or an aluminide.", "The model also missed our pass mark on published processes for Co, Cu, Ni, Pt, W and four nitrides, with no silicide or aluminide among them. They were listed beforehand, but the model was then changed after runs on closely related cycles, and a few weren't calculated. In rev-vdW-DF2 it grew the metal in 13 of 15 that did (7 if every adsorbate crowds every other, and 4 in RPBE), though two of those were only a Cu precursor's own decomposition. The count stayed at 13 until more of nitrogen's steps were added, which made it 14, but that came after these results had been seen, so the gain is no test. It grew the metal in just 2 of 12 more that had been set aside as poorer tests. It grew a conducting nitride in 2 of 10 that did, and only from 450 °C. Of 28 that gave an oxide, another nitride or nothing, it wrongly grew the conductor in 11 (4 with that crowding), and nothing in 14. With O₂ or O₃ as the only co-reactant, all 12 processes of Co, Cu, Ni and W really gave oxides, but it gave the metal in 7. It was off by a mean 122 K (23% of the absolute temperature; +89 K with its sign) in 11 lowest reported temperatures of growth, most of all on the nitrides, against 79 K for guessing their median. In 11 temperatures of decomposition, many only bounds and none on Cu or Ni, it was off by 264 K (51%; +264 K), or 135 K (26%; +84 K) with graphite, against 66 K. Those figures count as 650 °C the 2 that didn't grow below that, and the 7 that didn't decompose (1 with graphite).", "Against the tabulated enthalpies of 26 whole reactions of 12 precursors (halides, carbonyls and RuO₄), for each molecule of precursor, the mean absolute error was 1.57 eV (47% of the mean size) in rev-vdW-DF2, 1.59 (47%) in r²SCAN+rVV10, 1.94 (57%) in optB88-vdW and 1.76 (52%) in RPBE. Every one was too far uphill in every method, so the methods' spread doesn't show this error. VASP repeated three of them in all but RPBE, and was a further 0.05 to 0.36 eV uphill (2% to 13% of the error). In rev-vdW-DF2, 93 differences between them of over 0.3 eV (5.1 on average) were 15% off, and 95% had the right sign. So rev-vdW-DF2 missed our pass mark (0.5 eV and 15%). For 3 that burn two precursors' ligands, the mean absolute error was 5.53 eV (8.9% of the mean size) in rev-vdW-DF2, 4.46 (7.1%) in r²SCAN+rVV10, 5.67 (9.1%) in optB88-vdW and 4.88 (7.8%) in RPBE. So rev-vdW-DF2 missed our pass mark (the same).", "Against 15 barriers of small molecules on Ru, Rh, Ir and NiAl, derived from measurements (three are those of functionals that match molecular beams, one of them RPBE), the mean absolute error was 0.41 eV (46% of the mean size) in rev-vdW-DF2, 0.50 (55%) in r²SCAN+rVV10, 0.35 (39%) in optB88-vdW and 0.16 (18%) in RPBE. On average rev-vdW-DF2 put the 7 from the gas 0.56 eV (77%) too low, the 5 splittings on the surface 0.29 eV (31%) too low and the 3 recombinations 0.28 eV (22%) too high. In rev-vdW-DF2, 29 differences between them of over 0.2 eV (0.87 on average) were 58% off, and 86% had the right sign. So rev-vdW-DF2 missed our pass mark (0.2 eV and 25%, with differences under 50% off and 85% right in sign). RPBE met it. Trends between faces are barely tested. No measured case had a halogen, a precursor or a large ligand, or was on Mo or a silicide.", "Against 9 binding energies of H, O and small molecules on Ru, Rh and Ir, derived from measurements, the mean absolute error was 0.33 eV (29% of the mean size) in rev-vdW-DF2, 0.49 (43%) in r²SCAN+rVV10, 0.33 (29%) in optB88-vdW and 0.29 (25%) in RPBE. In rev-vdW-DF2, all of them were too strong. RPBE's error is mostly that of NH₃ and two alkanes, which it binds too weakly or not at all. In rev-vdW-DF2, 7 differences between them of over 0.2 eV (0.61 on average) were 25% off, and 100% had the right sign. So rev-vdW-DF2 missed our pass mark (0.2 eV and 25%, with differences under 50% off and 85% right in sign). Trends between faces are barely tested. No measured case had a halogen, a precursor or a large ligand, or was on Mo or a compound."], "this_network": {"fragments": 77, "steps": {"with a saddle": 103, "with no saddle on their lowest proposed path": 1, "with an estimated top": 2}, "layers": 14}, "how_steps_are_given": "Each functional's list is the reaction energy and the barrier (electronic, in eV), and log10 of the rate constant per second at 200, 300 and 400 °C. All are for the bare face, and count from reactants that lie apart, so crowding changes them. A rate is the constant times each reactant's coverage, and a landing's is for one site at its dose's pressure. The bonds and the prefactor are rev-vdW-DF2's, and the prefactor goes with the electronic barrier at 300 °C. The lists of fastest steps rank only scissions, chosen transfers and desorption, and not additions or most other reverse steps, which may be faster.", "cycle": {"simulation": "rev-vdW-DF2's at 425 °C", "outcome": "self-limited growth, with solid C favoured", "its last cycle's balance for each Rh atom, to two figures, without traces but with side reactions, which an endless supply of gas can make huge": "Rh(C2H4)2Cp(g) + 5500 NH3(g) → Rh(s) + 1.9 C2H4(g) + 5.1 HCN(g) + 8300 H2(g) + 2800 N2(g)", "route": "One closed route along that cycle's net flows, for one unit of Rh. Others run beside it, so its net reaction needn't be the balance.", "net": {"reaction": "Rh(C2H4)2Cp(g) + 5 NH3(g) → Rh(s) + 2 C2H4(g) + 5 HCN(g) + 15/2 H2(g)", "electronic energy, and free energy at 200, 300 and 400 °C with each gas at 1 bar, in eV": {"rev-vdW-DF2": [10.37, 2.93, 1.76, 0.58], "r²SCAN+rVV10": [11.64, 4.21, 3.04, 1.85], "optB88-vdW": [9.76, 2.32, 1.15, -0.03], "RPBE": [9.5, 2.06, 0.89, -0.29]}, "agreement": "The functionals agree on the sign at 300 °C, where they differ by up to 2.15 eV, or 126% of its mean size.", "by_other_methods": {"about": "Enthalpy at 298 K, partly from measurement. The gases and the solid's free atoms are in each method, in Gaussians, with rev-vdW-DF2's vibrations. The atoms condense by their elements' measured enthalpies of sublimation (CRC Handbook, 2000), and a compound forms from its elements in rev-vdW-DF2. It has no spin–orbit coupling, whose lowering of a heavy atom would put deposition further downhill. No rate or simulation uses it. Against the tabulated enthalpies of 12 reductions of gaseous halides and oxides by H₂, the mean absolute error was 0.46 eV (20% of the mean size) in ωB97M-V, 0.55 (23%) in ωB97M(2) and 0.35 (15%) in CCSD(T). So ωB97M-V missed our pass mark (0.5 eV and 15%). On the 26 reactions by which the slabs' methods were checked, the mean absolute error was 0.72 eV (21% of the mean size) in ωB97M-V, 0.85 (25%) in ωB97M(2) and 0.32 (9.4%) in CCSD(T). On the 3 that burn ligands, the mean absolute error was 1.68 eV (2.7% of the mean size) in ωB97M-V, 1.68 (2.7%) in ωB97M(2) and 0.32 (2.1%) in CCSD(T) (on the 1 that gave a value). No scored case had Rh or Ir.", "enthalpy_at_25_°C_eV": {"CCSD(T)": 7.99, "ωB97M-V": 8.24, "ωB97M(2)": 8.5}}}, "doses": [{"dose": "Rh(C2H4)2Cp", "sum": "Rh(C2H4)2Cp(g) → Rh(s) + CHCCHC* + 2 C2H4(g) + 3/2 H2(g) + C*", "steps": [{"step": "Rh(C2H4)2Cp(g) → Rh(C2H4)2(Cp)*", "rev-vdW-DF2": [-3.41, 0.0, 3.7, 3.7, 3.7], "r²SCAN+rVV10": [-4.07, 0.0, 3.7, 3.7, 3.7], "optB88-vdW": [-3.25, 0.0, 3.7, 3.7, 3.7], "RPBE": [-0.74, 0.0, 3.7, 3.7, 3.7]}, {"step": "Rh(C2H4)2(Cp)* → Rh(C2H4)2* + (Cp)*", "rev-vdW-DF2": [-1.25, 0.21, 10.4, 10.8, 11.1], "r²SCAN+rVV10": [-1.26, 0.25, 10.0, 10.5, 10.9], "optB88-vdW": [-1.31, 0.12, 11.4, 11.6, 11.8], "RPBE": [-1.47, 0.06, 12.0, 12.1, 12.2], "bonds_at_the_saddle": "Rh–C 2.81 Å", "log10_prefactor": 12.7}, {"step": "Rh(C2H4)2* → Rh(C2H4)* + C2H4*", "rev-vdW-DF2": [-0.01, 0.25, 10.6, 11.1, 11.4], "r²SCAN+rVV10": [0.04, 0.28, 10.3, 10.8, 11.2], "optB88-vdW": [-0.06, 0.21, 11.0, 11.4, 11.8], "RPBE": [-0.17, 0.17, 11.4, 11.8, 12.0], "bonds_at_the_saddle": "Rh–C 3.14 Å", "log10_prefactor": 13.3}, {"step": "(Cp)* → CHCHCHCHCH*", "rev-vdW-DF2": [0.54, 1.02, 2.1, 3.9, 5.2], "r²SCAN+rVV10": [0.43, 1.01, 2.1, 3.9, 5.2], "optB88-vdW": [0.61, 1.06, 1.7, 3.6, 4.9], "RPBE": [0.67, 1.07, 1.6, 3.5, 4.8], "bonds_at_the_saddle": "C–C 2.03 Å", "log10_prefactor": 12.8}, {"step": "CHCHCHCHCH* → CHCHCCHCH* + H*", "rev-vdW-DF2": [-0.42, 0.14, 12.4, 12.6, 12.7], "r²SCAN+rVV10": [-0.47, 0.14, 12.5, 12.6, 12.7], "optB88-vdW": [-0.42, 0.17, 12.1, 12.3, 12.5], "RPBE": [-0.39, 0.18, 12.0, 12.2, 12.4], "bonds_at_the_saddle": "C–H 1.53 Å", "log10_prefactor": 13.8}, {"step": "CHCHCCHCH* → CHCHCCHC* + H*", "rev-vdW-DF2": [0.38, 0.99, 3.9, 5.5, 6.7], "r²SCAN+rVV10": [0.3, 0.96, 4.2, 5.8, 6.9], "optB88-vdW": [0.46, 1.07, 3.0, 4.8, 6.1], "RPBE": [0.43, 1.03, 3.4, 5.2, 6.4], "bonds_at_the_saddle": "C–H 1.59 Å", "log10_prefactor": 14.2}, {"step": "CHCHCCHC* → CHCCHC* + CH*", "rev-vdW-DF2": [-0.61, 0.96, 4.0, 5.7, 6.8], "r²SCAN+rVV10": [-0.67, 1.0, 3.6, 5.3, 6.5], "optB88-vdW": [-0.46, 1.14, 2.1, 4.1, 5.5], "RPBE": [-0.57, 1.03, 3.3, 5.1, 6.3], "bonds_at_the_saddle": "C–C 1.71 Å", "log10_prefactor": 14.1}, {"step": "Rh(C2H4)* → Rh* + C2H4*", "rev-vdW-DF2": [0.1, 8.7, 9.4, 9.8], "r²SCAN+rVV10": [0.07, 0.32, 9.3, 9.8, 10.2], "optB88-vdW": [0.1, 0.38, 8.6, 9.3, 9.7], "RPBE": [0.33, 0.65, 5.8, 6.9, 7.7], "bonds_at_the_saddle": "Rh–C 3.19 Å", "log10_prefactor": 12.6}, {"step": "C2H4* → C2H4(g)", "times": "2", "rev-vdW-DF2": [1.43, 1.43, 1.3, 3.9, 5.6], "r²SCAN+rVV10": [1.67, 1.67, -1.2, 1.8, 3.9], "optB88-vdW": [1.4, 1.4, 1.7, 4.2, 5.9], "RPBE": [0.66, 0.66, 9.5, 10.6, 11.4], "log10_prefactor": 16.5}, {"step": "CH* → C* + H*", "rev-vdW-DF2": [-0.2, 0.64, 7.6, 8.6, 9.3], "r²SCAN+rVV10": [-0.31, 0.61, 8.0, 9.0, 9.6], "optB88-vdW": [-0.14, 0.74, 6.7, 7.8, 8.7], "RPBE": [-0.11, 0.73, 6.7, 7.9, 8.7], "bonds_at_the_saddle": "C–H 1.39 Å", "log10_prefactor": 14.3}, {"step": "2 H* → H2*, with no saddle by assumption", "times": "3/2", "note": "Many starts of H2* fell apart as they relaxed on the learned potential PET-MAD, so the simulation lets it split and rejoin with no saddle, beside any path that has one. DFT didn't test that.", "reaction_energy_eV": {"rev-vdW-DF2": 0.99, "r²SCAN+rVV10": 1.2, "optB88-vdW": 0.89, "RPBE": 0.8}}, {"step": "H2* → H2(g)", "times": "3/2", "rev-vdW-DF2": [0.05, 0.05, 11.3, 11.2, 11.2], "r²SCAN+rVV10": [0.08, 0.08, 11.0, 11.0, 11.0], "optB88-vdW": [0.07, 0.07, 11.1, 11.1, 11.1], "RPBE": [-0.05, 0.0, 12.4, 12.1, 11.9], "log10_prefactor": 11.7}, {"step": "Rh* → Rh(s)", "reaction_energy_eV": {"rev-vdW-DF2": -0.83, "r²SCAN+rVV10": -0.84, "optB88-vdW": -0.76, "RPBE": -0.67}}]}, {"dose": "NH3", "sum": "CHCCHC* + 5 NH3(g) + C* → 5 HCN(g) + 6 H2(g)", "steps": [{"step": "CHCCHC* → CHCCH* + C*", "rev-vdW-DF2": [-0.34, 0.83, 4.8, 6.3, 7.3], "r²SCAN+rVV10": [-0.46, 0.79, 5.1, 6.6, 7.6], "optB88-vdW": [-0.3, 0.9, 4.0, 5.6, 6.8], "RPBE": [-0.29, 0.9, 4.0, 5.6, 6.8], "bonds_at_the_saddle": "C–C 1.89 Å", "log10_prefactor": 13.5}, {"step": "CHCCH* → CHC* + CH*", "rev-vdW-DF2": [-0.73, 0.86, 4.3, 5.8, 6.9], "r²SCAN+rVV10": [-0.85, 0.86, 4.3, 5.8, 6.9], "optB88-vdW": [-0.63, 0.95, 3.4, 5.1, 6.3], "RPBE": [-0.68, 0.93, 3.6, 5.2, 6.4], "bonds_at_the_saddle": "C–C 1.79 Å", "log10_prefactor": 13.4}, {"step": "NH3(g) → NH3*", "times": "5", "rev-vdW-DF2": [-1.17, 0.0, 5.3, 5.2, 5.2], "r²SCAN+rVV10": [-1.29, 0.0, 5.3, 5.2, 5.2], "optB88-vdW": [-1.16, 0.0, 5.3, 5.2, 5.2], "RPBE": [-0.64, 0.0, 5.3, 5.2, 5.2]}, {"step": "CHC* → C2* + H*", "rev-vdW-DF2": [0.84, 1.5, -1.5, 1.1, 2.9], "r²SCAN+rVV10": [0.73, 1.49, -1.4, 1.2, 3.0], "optB88-vdW": [0.82, 1.49, -1.4, 1.1, 3.0], "RPBE": [0.9, 1.55, -2.1, 0.6, 2.5], "bonds_at_the_saddle": "C–H 1.63 Å", "log10_prefactor": 14.3}, {"step": "C2* → 2 C*", "rev-vdW-DF2": [-1.88, 0.79, 4.3, 5.7, 6.7], "r²SCAN+rVV10": [-2.01, 0.79, 4.3, 5.7, 6.7], "optB88-vdW": [-1.68, 0.91, 3.0, 4.6, 5.8], "RPBE": [-1.75, 0.85, 3.7, 5.2, 6.3], "bonds_at_the_saddle": "C–C 1.80 Å", "log10_prefactor": 12.7}, {"step": "NH3* → NH2* + H*", "times": "5", "rev-vdW-DF2": [-0.17, 0.98, 3.0, 4.5, 5.6], "r²SCAN+rVV10": [-0.27, 0.96, 3.2, 4.7, 5.8], "optB88-vdW": [-0.14, 1.03, 2.4, 4.1, 5.2], "RPBE": [0.01, 1.15, 1.2, 3.0, 4.3], "bonds_at_the_saddle": "N–H 1.43 Å", "log10_prefactor": 13.1}, {"step": "NH2* → NH* + H*", "times": "5", "rev-vdW-DF2": [-0.17, 1.12, 3.4, 5.1, 6.4], "r²SCAN+rVV10": [-0.25, 1.15, 3.1, 4.9, 6.1], "optB88-vdW": [-0.1, 1.18, 2.8, 4.6, 5.9], "RPBE": [-0.01, 1.22, 2.3, 4.2, 5.6], "bonds_at_the_saddle": "N–H 1.56 Å", "log10_prefactor": 15.0}, {"step": "CH* → C* + H*", "values": "as above"}, {"step": "NH* → H* + N*", "times": "5", "rev-vdW-DF2": [0.2, 1.38, 0.4, 2.7, 4.3], "r²SCAN+rVV10": [0.18, 1.46, -0.4, 2.0, 3.8], "optB88-vdW": [0.23, 1.43, -0.1, 2.3, 4.0], "RPBE": [0.2, 1.39, 0.3, 2.6, 4.3], "bonds_at_the_saddle": "N–H 1.49 Å", "log10_prefactor": 14.9}, {"step": "C* + N* → CN*", "times": "5", "rev-vdW-DF2": [0.56, 2.21, -10.8, -6.7, -3.8], "r²SCAN+rVV10": [0.61, 2.33, -12.1, -7.8, -4.7], "optB88-vdW": [0.42, 2.18, -10.5, -6.5, -3.6], "RPBE": [0.42, 2.14, -10.1, -6.1, -3.3], "bonds_at_the_saddle": "C–N 1.87 Å", "log10_prefactor": 12.7}, {"step": "CN* + H* → HCN*", "times": "5", "rev-vdW-DF2": [0.09, 0.72, 5.1, 6.4, 7.4], "r²SCAN+rVV10": [0.23, 0.79, 4.3, 5.8, 6.9], "optB88-vdW": [0.06, 0.73, 4.9, 6.3, 7.3], "RPBE": [0.06, 0.72, 5.1, 6.4, 7.4], "bonds_at_the_saddle": "C–H 1.50 Å", "log10_prefactor": 12.7}, {"step": "HCN* → HCN(g)", "times": "5", "rev-vdW-DF2": [2.2, 2.2, -6.0, -2.0, 0.8], "r²SCAN+rVV10": [2.47, 2.47, -8.9, -4.4, -1.2], "optB88-vdW": [2.07, 2.07, -4.7, -0.9, 1.7], "RPBE": [1.39, 1.39, 2.6, 5.1, 6.8], "log10_prefactor": 17.3}, {"step": "2 H* → H2*, with no saddle by assumption", "times": "6", "values": "as above"}, {"step": "H2* → H2(g)", "times": "6", "values": "as above"}]}]}, "competing_reactions": {"fastest_steps_of_each_reactant_and_ligand": {"Rh(C2H4)2(Cp)*": [{"step": "Rh(C2H4)2(Cp)* → Rh(C2H4)(Cp)* + C2H4*", "rev-vdW-DF2": [-0.97, 0.03, 12.9, 12.9, 12.8], "r²SCAN+rVV10": [-1.02, 0.01, 13.0, 13.0, 12.9], "optB88-vdW": [-0.99, 0.03, 12.9, 12.8, 12.8], "RPBE": [-0.92, 0.23, 10.8, 11.1, 11.3], "bonds_at_the_saddle": "Rh–C 2.72 Å", "log10_prefactor": 13.1}, {"step": "Rh(C2H4)2(Cp)* → Rh(C2H4)2* + (Cp)*", "values": "as above"}, {"step": "Rh(C2H4)2(Cp)* → Rh(cyclo[CCHCHCHCH])(C2H4)2* + H*", "rev-vdW-DF2": [-0.63, 0.44, 9.4, 9.9, 10.3], "r²SCAN+rVV10": [-0.61, 0.38, 10.0, 10.4, 10.7], "optB88-vdW": [-0.64, 0.54, 8.4, 9.1, 9.6], "RPBE": [-0.64, 0.64, 7.3, 8.1, 8.8], "bonds_at_the_saddle": "C–H 1.54 Å", "log10_prefactor": 13.8}, {"step": "Rh(C2H4)2(Cp)* → Rh(C2H4)2Cp(g)", "rev-vdW-DF2": [3.41, 3.41, -19.1, -12.6, -8.1], "r²SCAN+rVV10": [4.07, 4.07, -26.1, -18.4, -13.0], "optB88-vdW": [3.25, 3.25, -17.3, -11.2, -6.9], "RPBE": [0.74, 0.74, 9.3, 10.8, 11.9], "log10_prefactor": 17.4}], "NH3*": [{"step": "NH3* → NH3(g)", "rev-vdW-DF2": [1.17, 1.17, 3.5, 5.5, 6.8], "r²SCAN+rVV10": [1.29, 1.29, 2.2, 4.3, 5.8], "optB88-vdW": [1.16, 1.16, 3.6, 5.5, 6.8], "RPBE": [0.64, 0.64, 9.1, 10.1, 10.7], "log10_prefactor": 15.7}, {"step": "NH3* → NH2* + H*", "values": "as above"}, {"step": "NH3* + NH* → 2 NH2*", "rev-vdW-DF2": [0.0, 1.07, 1.6, 3.3, 4.6], "r²SCAN+rVV10": [-0.02, 1.14, 0.9, 2.7, 4.0], "optB88-vdW": [-0.04, 1.04, 1.9, 3.6, 4.7], "RPBE": [0.02, 1.03, 2.0, 3.7, 4.8], "bonds_at_the_saddle": "N–H 1.27 Å, N–H 1.32 Å", "log10_prefactor": 12.7}], "C2H4*": [{"step": "C2H4* → CH2CH* + H*", "rev-vdW-DF2": [-0.2, 0.38, 10.0, 10.4, 10.7], "r²SCAN+rVV10": [-0.32, 0.3, 10.9, 11.2, 11.4], "optB88-vdW": [-0.06, 0.52, 8.5, 9.2, 9.7], "RPBE": [0.02, 0.57, 8.0, 8.8, 9.3], "bonds_at_the_saddle": "C–H 1.56 Å", "log10_prefactor": 13.8}, {"step": "C2H4* → C2H4(g)", "values": "as above"}, {"step": "C2H4* → 2 CH2*", "rev-vdW-DF2": [0.19, 1.16, 1.0, 3.0, 4.4], "r²SCAN+rVV10": [-0.02, 1.15, 1.1, 3.1, 4.5], "optB88-vdW": [0.45, 1.23, 0.2, 2.4, 3.9], "RPBE": [0.47, 1.29, -0.3, 1.9, 3.5], "bonds_at_the_saddle": "C–C 2.04 Å", "log10_prefactor": 13.2}], "(Cp)*": [{"step": "(Cp)* → CHCHCHCHCH*", "values": "as above"}, {"step": "(Cp)* → cyclo[CCHCHCHCH]* + H*", "rev-vdW-DF2": [0.83, 1.32, 0.3, 2.5, 4.1], "r²SCAN+rVV10": [0.79, 1.3, 0.5, 2.7, 4.2], "optB88-vdW": [0.85, 1.41, -0.7, 1.7, 3.4], "RPBE": [0.87, 1.39, -0.4, 1.9, 3.6], "bonds_at_the_saddle": "C–H 1.68 Å", "log10_prefactor": 14.1}]}, "the_precursor_alone": {"about": "One dose and purge of the precursor on the clean face at 400 °C, in rev-vdW-DF2's simulation.", "gases_given_off_less_taken_up_per_nm2": {"H2(g)": 8.3, "Rh(C2H4)2Cp(g)": -1.8, "C2H4(g)": 0.83, "CpH(g)": 0.015}, "left_on_each_nm2": {"C*": 7.5, "CCHCHC*": 1.4, "CHCCHC*": 0.41}, "one_of_its_routes": "Rh(C2H4)2Cp(g) → Rh(s) + CHCCHC* + 2 C2H4(g) + 3/2 H2(g) + C*", "steps": [{"step": "Rh(C2H4)2Cp(g) → Rh(C2H4)2(Cp)*", "values": "as above"}, {"step": "Rh(C2H4)2(Cp)* → Rh(C2H4)(Cp)* + C2H4*", "values": "as above"}, {"step": "Rh(C2H4)(Cp)* → Rh(Cp)* + C2H4*", "rev-vdW-DF2": [0.23, 0.64, 6.0, 7.2, 8.0], "r²SCAN+rVV10": [0.38, 0.7, 5.3, 6.6, 7.5], "optB88-vdW": [0.1, 0.6, 6.4, 7.5, 8.3], "RPBE": [-0.54, 0.61, 6.3, 7.5, 8.3], "bonds_at_the_saddle": "Rh–C 3.10 Å", "log10_prefactor": 12.8}, {"step": "Rh(Cp)* → Rh* + (Cp)*", "rev-vdW-DF2": [-0.43, 0.63, 5.9, 6.9, 7.6], "r²SCAN+rVV10": [-0.52, 0.53, 6.9, 7.7, 8.3], "optB88-vdW": [-0.39, 0.69, 5.3, 6.4, 7.2], "RPBE": [0.15, 1.29, -1.1, 1.1, 2.7], "bonds_at_the_saddle": "Rh–C 3.10 Å", "log10_prefactor": 12.4}, {"step": "(Cp)* → CHCHCHCHCH*", "values": "as above"}, {"step": "CHCHCHCHCH* → CHCHCCHCH* + H*", "values": "as above"}, {"step": "CHCHCCHCH* → CHCHCCHC* + H*", "values": "as above"}, {"step": "CHCHCCHC* → CHCCHC* + CH*", "values": "as above"}, {"step": "C2H4* → C2H4(g)", "times": "2", "values": "as above"}, {"step": "CH* → C* + H*", "values": "as above"}, {"step": "2 H* → H2*, with no saddle by assumption", "times": "3/2", "values": "as above"}, {"step": "H2* → H2(g)", "times": "3/2", "values": "as above"}, {"step": "Rh* → Rh(s)", "values": "as above"}]}, "by_thermodynamics": {"about": "Each reactant's most favourable overall reaction by itself or with the film, whatever its rate, among the calculated solids and this network's gases, by rev-vdW-DF2's free energy at 300 °C.", "Rh(C2H4)2Cp": {"reaction": "Rh(C2H4)2Cp(g) → Rh(s) + 23/4 C(s) + 13/4 CH4(g)", "electronic energy, and free energy at 200, 300 and 400 °C with each gas at 1 bar, in eV": {"rev-vdW-DF2": [-4.73, -6.01, -6.25, -6.48], "r²SCAN+rVV10": [-4.85, -6.12, -6.36, -6.59], "optB88-vdW": [-4.82, -6.1, -6.34, -6.57], "RPBE": [-3.99, -5.27, -5.51, -5.74]}, "agreement": "The functionals agree on the sign at 300 °C, where they differ by up to 0.85 eV, or 14% of its mean size."}, "NH3": {"reaction": "NH3(g) → 3/2 H2(g) + 1/2 N2(g)", "electronic energy, and free energy at 200, 300 and 400 °C with each gas at 1 bar, in eV": {"rev-vdW-DF2": [0.84, -0.01, -0.12, -0.24], "r²SCAN+rVV10": [0.99, 0.14, 0.03, -0.09], "optB88-vdW": [0.77, -0.08, -0.19, -0.31], "RPBE": [0.8, -0.05, -0.16, -0.28]}, "agreement": "The functionals disagree on the sign at 300 °C, where they differ by up to 0.22 eV, or 176% of its mean size."}}, "decomposition_in_the_gas": {"method": "Single points in Gaussian bases in our DFT code, on PBE0-D3(BJ) structures, for the single steps that a search with the learned potential OrbMol-v2 found likeliest. Saddles have transition-state theory's rates, and bonds that break without one a ceiling, from rejoining at every collision. The rates are for 10 Pa of the vapour in 100 Pa of N2, and are forward ones alone, so less is lost where the products rejoin. Surfaces, chains and routes of several steps aren't counted, and can be far faster. Against 5 measured rates of silanes' and aluminium alkyls' eliminations at high pressure, the rates were off by a mean factor of 18.1 in ωB97M-V, 19.8 in PBE0-D3(BJ) and 86.0 in r²SCAN-D4. As free-energy barriers, in ωB97M-V, 8 differences between them of over 0.2 eV (0.68 on average) were 29% off, and 100% had the right sign. So ωB97M-V missed our pass mark (tenfold, with differences under 50% off and 85% right in sign). No transition metal's rate was checked, nor the slowing at low pressure. These rates aren't in the simulation.", "Rh(C2H4)2Cp": {"fastest_at_400_°C": "Rh(C2H4)2Cp → Rh(C2H4)Cp + C2H4", "log10 of a ceiling on the calculated channels' forward rate per second at 200, 300 and 400 °C": {"ωB97M-V": [0.8, 3.8, 5.6], "PBE0-D3(BJ)": [-0.7, 2.6, 4.8], "r²SCAN-D4": [-1.7, 1.7, 4.1], "ωB97M(2)": [-1.8, 1.7, 4.1], "CCSD(T)": [-0.9, 2.4, 4.7]}}, "NH3": {"fastest_at_400_°C": "NH3 → NH2 + H", "log10 of a ceiling on the calculated channels' forward rate per second at 200, 300 and 400 °C": {"ωB97M-V": [-38.2, -29.6, -23.6], "PBE0-D3(BJ)": [-36.8, -28.6, -22.7], "r²SCAN-D4": [-36.3, -28.1, -22.3], "ωB97M(2)": [-38.4, -29.8, -23.8], "CCSD(T)": [-37.9, -29.4, -23.5]}}}}, "simulated_growth": {"about": "Simulated every 25 °C. Growth is the metal's atoms a nm² in the last cycle, and counts from 0.15. It's unlimited, as in chemical vapour deposition, if it's over 30 or if a dose of the precursor by itself still deposits over a quarter as much after 200 to 1,900 s of it, on the shared steps, which lack any traps or routes that this cycle's add. That deposit may then still be changing, by tenfold or more. What one reactant deposits otherwise is named at about that share, and etching is a net loss of the metal. Such rates assume an endless supply of gas. Self-limited growth needn't be saturated, since the cycle may clear the residues that stop a reactant by itself. A window is where growth is self-limited, the metal's share of the deposit is within 9 at.% of the film's, the precursor doesn't go on depositing with its residues, and no foreign solid is named. One is named only if it's favoured at the end of every dose (in unlimited growth, of the precursor's), among the elements and the incomplete set of compounds, nearly all binary, that were calculated. The face also has to hold over one atom a nm² of each of its foreign elements, even if only in whole ligands, so a solid may be favoured within a window too. Of several, the one that gains most for each of its atoms is named, though another may be more stable. All four functionals put every checked deposition from a halide, a carbonyl or RuO4 too far uphill, by about half of its enthalpy's mean size, so a lack of growth, or etching, may be false even where they agree.", "doubt": "As the precursor lands, a ligand already lets go of much of its hold on the metal, so its binding includes that, and its first barriers aren't those of the whole molecule. Whether a search finds such a form is partly chance, and can make similar precursors' binding differ by over 2 eV. The precursor's carbon has no sink in the model's main runs, so any that stays shuts the face, and limits the growth by assumption. A lack of deposition by the precursor alone, or a window's upper end, is therefore no sign that it's stable. In the other limit, if its carbon can also become graphite with no barrier, which may be too easy, the precursor alone first goes on depositing at 225 °C in rev-vdW-DF2. Only bare C atoms and chains become graphite, so any other fragments can jam the face, and delay that by over 100 K. Near or below the simulated amounts of C* and N*, DFT's layers rebuild the face or react, so their saturation is unsure, and a real face may go on reacting.", "rev-vdW-DF2": {"outcomes": {"50 to 400 °C": "no growth of Rh, with solid C favoured", "425 to 475 °C": "self-limited growth, with solid C favoured", "500 to 650 °C": "self-limited growth"}, "°C": [100, 150, 200, 250, 300, 350, 400], "Rh in a cycle": [0, 0, 0, 0, 0, 0.0069, 0.068], "Rh from the precursor alone, with no sink for its carbon": [0, 0, 0, 0, 0, 0, 0], "Rh from the precursor alone, if its residues can form solids, and its carbon graphite, with no barrier": [0, 0.025, 0.077, 7.5, 64, 42, 62], "still_changing_in_the_last_cycle": "350 °C", "C left in broken ligands by its first dose": [13, 15, 15, 15, 15, 15, 15], "at_400_°C_where_the_cycles_give_no_growth": {"left_on_each_nm2": {"C*": 11, "N*": 3.6, "CCHCHC*": 0.2}, "most_limiting_step": "C* + N* → CN*, in the dose and purge of NH3. Its barrier on the bare face is 2.21 eV. Made ten times faster both ways, it raises the growth a few cycles later from 0.068 to 0.63, the most of 35 tried that pile up no residue. Over the last 20 of 200 more cycles the mean growth is 0.63 with that haste, and 0.068 without."}}, "r²SCAN+rVV10": {"outcomes": {"50 to 425 °C": "no growth of Rh, with solid C favoured", "450 to 475 °C": "self-limited growth, with solid C favoured", "500 to 650 °C": "self-limited growth"}, "°C": [100, 150, 200, 250, 300, 350, 400], "Rh in a cycle": [0, 0, 0, 0, 0, 0, 0.047], "Rh from the precursor alone, with no sink for its carbon": [0, 0, 0, 0, 0, 0, 0], "Rh from the precursor alone, if its residues can form solids, and its carbon graphite, with no barrier": [0, 0.026, 0.044, 0.22, 26, 51, 37], "C left in broken ligands by its first dose": [14, 16, 15, 15, 15, 15, 15], "at_400_°C_where_the_cycles_give_no_growth": {"left_on_each_nm2": {"C*": 11, "N*": 6.1, "CCHCHC*": 0.26}, "most_limiting_step": "C* + N* → CN*, in the dose and purge of NH3. Its barrier on the bare face is 2.33 eV. Made ten times faster both ways, it raises the growth a few cycles later from 0.047 to 0.44, the most of 31 tried that pile up no residue. Over the last 20 of 200 more cycles the mean growth is 0.44 with that haste, and 0.047 without."}}, "optB88-vdW": {"outcomes": {"50 to 425 °C": "no growth of Rh, with solid C favoured", "450 to 500 °C": "self-limited growth, with solid C favoured", "525 to 650 °C": "self-limited growth"}, "°C": [100, 150, 200, 250, 300, 350, 400], "Rh in a cycle": [0, 0, 0, 0, 0, 0, 0.034], "Rh from the precursor alone, with no sink for its carbon": [0, 0, 0, 0, 0, 0, 0], "Rh from the precursor alone, if its residues can form solids, and its carbon graphite, with no barrier": [0, 0.033, 0.74, 7.7, 78, 190, 260], "C left in broken ligands by its first dose": [8.1, 16, 15, 15, 15, 16, 15], "at_400_°C_where_the_cycles_give_no_growth": {"left_on_each_nm2": {"C*": 10, "N*": 2.0, "CCHCHC*": 0.54}, "most_limiting_step": "C* + N* → CN*, in the dose and purge of NH3. Its barrier on the bare face is 2.18 eV. Made ten times faster both ways, it raises the growth a few cycles later from 0.034 to 0.32, the most of 31 tried that pile up no residue. Over the last 20 of 200 more cycles the mean growth is 0.32 with that haste, and 0.034 without."}}, "RPBE": {"outcomes": {"50 to 525 °C": "no growth of Rh, with solid C favoured", "550 °C": "self-limited growth, with solid C favoured", "575 to 650 °C": "self-limited growth"}, "°C": [100, 150, 200, 250, 300, 350, 400], "Rh in a cycle": [0, 0, 0, 0, 0, 0, 0], "Rh from the precursor alone, with no sink for its carbon": [0, 0, 0, 0, 0, 0, 0], "Rh from the precursor alone, if its residues can form solids, and its carbon graphite, with no barrier": [0.029, 0.0087, 0.52, 2.6, 2.1, 1.8, 1.6], "C left in broken ligands by its first dose": [3.6, 13, 11, 8.6, 7.3, 6.9, 6.9], "at_400_°C_where_the_cycles_give_no_growth": {"left_on_each_nm2": {"C*": 6.9, "N*": 0.85}, "most_limiting_step": "C* + N* → CN*, in the dose and purge of NH3. Its barrier on the bare face is 2.14 eV. Made ten times faster both ways, it raises the growth a few cycles later from 0.00097 to 0.01, the most of 35 tried that pile up no residue. Over the last 20 of 200 more cycles the mean growth is 0.01 with that haste, and 0.00097 without."}}, "rev-vdW-DF2, if every adsorbate crowds every other": {"50 to 650 °C": "no growth of Rh, with solid C favoured"}}, "one_simulated_cycle": {"about": "Cycle 14 of rev-vdW-DF2's simulation at 425 °C, on each nm². Only the largest amounts are given.", "doses": [{"dose": "Rh(C2H4)2Cp", "gases_given_off_less_taken_up": {"N2(g)": 0.49, "C2H4(g)": 0.34, "Rh(C2H4)2Cp(g)": -0.17}, "left_after_its_purge": {"C*": 12, "N*": 1.5, "CHCCHC*": 0.055}}, {"dose": "NH3", "gases_given_off_less_taken_up": {"H2(g)": 1400, "NH3(g)": -970, "N2(g)": 480, "HCN(g)": 0.89}, "left_after_its_purge": {"C*": 11, "N*": 2.5}}]}, "simulated_window_up_to_400_°C": {"rev-vdW-DF2": "none", "r²SCAN+rVV10": "none", "optB88-vdW": "none", "RPBE": "none", "agreement": "No functional has one.", "rev-vdW-DF2, if every adsorbate crowds every other": "none"}}